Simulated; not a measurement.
{"formula": "Y2Ni5Si3", "space_group": "Ibam", "property": "relaxed structure and formation energy", "method": {"name": "r²SCAN", "program": "dft", "known_error": "On magnetic metals in our tests, it missed measured formation enthalpies by 0.08 eV per atom and volumes by 2% on average. Its competing phases and elements may have used any of our builds. Put on one zero, their energies agreed within 0.13 meV per atom in nine of ten, but about one magnetic run in fifty ended in another state."}, "notes": ["A learned potential took the relaxation's first steps, and DFT finished it. No distortion of lower symmetry was looked for, except any that an order of spins or orbitals brings, so the crystal may be unstable against one.", "The hull is built from a list of measured and predicted phases of these elements, in the same method. Most of those were relaxed by a learned potential and then loosely by DFT, which in a few left the potential's cell as it was.", "In our tests the cohesive energies of 22 transition metals missed by 0.4 eV per atom on average, and a compound carries its elements' errors in proportion.", "The states at the Fermi level are averaged over about 0.1 eV.", "A label such as Ni1 counts that element's sites, in the structure's order.", "The formation energy is relative to hcp Y (ferromagnetic in r²SCAN, unlike the real metal; the moments lower that metal by about 40 meV per Y atom), ferromagnetic fcc Ni and diamond Si.", "Our list of phases has no other structure of this formula, so none was compared."], "caution": "Some of these results are doubtful; see the notes after them.", "structure": {"cell": {"a": 9.4, "b": 11.296, "c": 5.507}, "sites": [["Y", "8j", 0.2444, 0.3722, 0], ["Ni", "4a", 0, 0, 0.25], ["Ni", "8g", 0, 0.2329, 0.25], ["Ni", "8j", 0.1229, 0.6233, 0], ["Si", "4b", 0.5, 0, 0.25], ["Si", "8j", 0.1354, 0.1188, 0]], "relaxed_in": "r²SCAN", "before_relaxation": {"source": "a calculated one from the Alexandria database", "space_group": "Ibam", "cell": {"a": 9.502, "b": 11.281, "c": 5.575}, "sites": [["Y", "8j", 0.2462, 0.373, 0], ["Ni", "4a", 0, 0, 0.25], ["Ni", "8g", 0, 0.2357, 0.25], ["Ni", "8j", 0.126, 0.6218, 0], ["Si", "4b", 0.5, 0, 0.25], ["Si", "8j", 0.134, 0.121, 0]]}}, "values": {"formation_energy_eV_per_atom": -0.713, "energy_above_hull_meV_per_atom": 42, "cohesive_energy_eV_per_atom": 5.26, "band_gap_eV": 0.0, "states_at_fermi_level_per_eV_per_atom": 0.56, "unenhanced_sommerfeld_coefficient_mJ_per_K2_per_mol_of_atoms": 1.32, "density_g_per_cm3": 6.31, "volume_Å3_per_atom": 14.62, "magnetic_order": "antiferromagnetic", "kind_of_order_is_decided_in_this_method": false, "net_moment_μB_per_formula_unit": 0.0, "dimensions_of_bonding": 3, "is_polar": false, "nearest_neighbours_Å": {"Ni–Si": 2.27, "Y–Si": 2.98}, "neighbours": {"Y": "6 Si (2 at 2.98, 1 at 3.01 and 3 at 3.04 Å) and 10 Ni at 2.98 to 3.12 Å", "Ni1": "4 Si at 2.31 Å, 4 Ni (2 at 2.63 and 2 at 2.75 Å) and 4 Y at 3.12 Å", "Ni2": "2 Si at 2.27 Å, 5 Ni (2 at 2.42, 1 at 2.63 and 2 at 2.75 Å) and 4 Y (2 at 3.01 and 2 at 3.11 Å) [1 more Si at 3.02 Å]", "Ni3": "3 Si at 2.27 Å, 2 Ni at 2.42 Å and 4 Y (2 at 2.98, 1 at 3.06 and 1 at 3.08 Å)", "Si1": "4 Ni at 2.27 Å, 2 Si at 2.75 Å and 4 Y at 3.04 Å [2 more Ni at 3.02 Å]", "Si2": "5 Ni (3 at 2.27 and 2 at 2.31 Å) and 4 Y (2 at 2.98, 1 at 3.01 and 1 at 3.04 Å)"}, "shortest_distances_of_other_pairs_Å": {"Y–Y": 3.9}, "lowest_mixture_of_other_formulas": [{"formula": "YNi2Si2", "space_group": "I4/mmm", "share_of_atoms": 0.417, "formation_energy_eV_per_atom": -0.873, "structure_is_from": "the Materials Project"}, {"formula": "YNi4Si", "space_group": "Cmmm", "share_of_atoms": 0.4, "formation_energy_eV_per_atom": -0.588, "structure_is_from": "the Materials Project"}, {"formula": "Y3Ni4Si4", "space_group": "Immm", "share_of_atoms": 0.183, "formation_energy_eV_per_atom": -0.854, "structure_is_by_analogy": true}], "energy_above_that_mixture_meV_per_atom": 42}, "notes_on_the_results": {"notes": ["The relaxed crystal is itself among the listed phases, one from Alexandria.", "The magnetic order is undecided, since the lowest states are too close to rank with confidence. Only some starts reach its moments, and DFT often gives such a metal moments that the real one lacks, so this one's may not be real."]}, "run_times": {"relaxation_and_ground_state": ["The learned potential PET-OMat, first guess at the structure, which DFT may not use (20 atoms): 13 s on 4 vCPUs (AMD EPYC).", "r²SCAN single point, 17 runs: from 11 s (20 atoms, 144 k-points, light settings) to 8.4 min (40 atoms, 72 k-points, spin-polarised, light settings) on 4 vCPUs, summing to 35 min.", "r²SCAN single point, 7 runs: from 15 s (20 atoms, 360 k-points) to 70 s (40 atoms, 72 k-points, spin-polarised, light settings) on 16 vCPUs, summing to 5.0 min.", "r²SCAN relaxation (20 atoms, 144 k-points, 6 steps): 58 s on 4 vCPUs (AMD EPYC).", "r²SCAN relaxation (40 atoms, 180 k-points, spin-polarised, 5 steps): 2.7 min on 16 vCPUs (AMD EPYC).", "r²SCAN single point with band energies (40 atoms, 180 k-points, bands at 112 k-points, spin-polarised): 1.9 min on 16 vCPUs (AMD EPYC).", "Together these used 5.0 vCPU-hours."]}}